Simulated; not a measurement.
{"formula": "Ir3Si", "space_group": "I4/mcm", "property": "Bader charges", "method": {"name": "r²SCAN, with Bader's analysis of the density", "program": "our DFT code", "known_error": "In our tests on over 100 crystals, our DFT code's and VASP's mean charges of an element differed by 0.01 e in the median, and by about 0.3 e at most, in perchlorates, where our DFT code's match a calculation with all the electrons."}, "notes": ["Sites are numbered by element in the order of the structure's list, and are given only where an element's atoms differ by 0.05 e or more.", "A Bader charge is not an oxidation state: in a salt it's usually smaller, and in an alloy it also counts how the atoms share the space.", "Our own script averages the atoms' charges, and gives any maximum of the density on a bond between two like atoms of a non-metal or metalloid to those atoms.", "Electrons between the atoms, as in an electride, count as an atom's unless the density has a maximum there.", "The values leave out spin–orbit coupling."], "values": {"mean_charges_e": {"Ir": -0.54, "Si": 1.61}, "charges_of_unlike_sites_e": {"Ir1": -0.46, "Ir2": -0.58}, "mean_basin_volumes_Å3": {"Ir": 15.8, "Si": 7.4}}, "structure": {"cell": {"a": 5.244, "c": 7.978}, "sites": [["Ir", "4a", 0, 0, 0.25], ["Ir", "8h", 0.184, 0.684, 0], ["Si", "4b", 0, 0.5, 0.25]], "relaxed_in": "r²SCAN", "starting_structure": "a calculated one from the Materials Project"}, "ground_state": {"method": "r²SCAN", "program": "our DFT code", "energy_above_hull_meV_per_atom": 29, "magnetic_order": "none"}, "run_times": {"this_property": ["Our DFT code, r²SCAN single point with Bader charges (8 atoms, 800 k-points): 16 s on 4 vCPUs (AMD EPYC)."]}}